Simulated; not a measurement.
{"formula": "ZrNi6Zn5", "space_group": "P2/m", "property": "optical response and colour of a metal", "method": {"name": "r²SCAN", "program": "dft", "known_error": "In our tests on 21 metals, its reflectance near 633 nm missed the measured one by 4 percentage points in the median, but by 19 to 28 in copper, TiN and AuAl₂, and in an earlier test by 38 in VN."}, "notes": ["The spectrum is that of independent particles, without local fields or spin–orbit coupling. The free electrons' damping isn't calculated, but taken as 0.1 eV. The transitions between bands are smeared by 0.1 eV, and their lifetimes, which would smooth peaks and dips, are left out.", "A reflectance is a flat surface's at normal incidence, and the colour is that of its mirror reflection in daylight. They and ε are means over polarisations. The film is free-standing and has that mean ε, and the sunlight is AM1.5G. The sphere is far smaller than the wavelength, and a value for a range is a mean over photon energy.", "The lowest plasmon is taken as the first energy at which ε₁ rises through zero with an ε₂ under 2, or under 5 if that zero is sharp. The strongest peak of energy loss can lie far higher. Over 8 eV ε₁ often grazes zero, so the plasmon can be many eV wide, and another zero could have counted. Its energy hasn't been tested against measurement."], "structure": {"cell": {"a": 4.272, "b": 5.522, "c": 6.363, "beta": 98.89}, "sites": [["Zr", "1a", 0, 0, 0], ["Ni", "2j", 0.5, 0.265, 0], ["Ni", "4o", 0.1536, 0.2591, 0.342], ["Zn", "1b", 0, 0.5, 0], ["Zn", "2m", 0.3581, 0, 0.6644], ["Zn", "2n", 0.3472, 0.5, 0.6711]], "relaxed_in": "r²SCAN", "starting_structure": "a calculated one from the Alexandria database"}, "values": {"unscreened_plasma_energy_of_free_electrons_eV": 3.6, "least_unscreened_plasma_energy_over_polarisations_eV": 2.53, "polarisation_of_plasmon_and_onset": "in the direction in which the crystal conducts best", "lowest_plasmon_eV": 14.05, "interband_onset_eV": null, "reflectance_percent": {"450 nm": 50, "550 nm": 56, "633 nm": 56, "650 nm": 57}, "permittivity_at_633_nm": {"ε1": -1.2, "ε2": 22}, "interband_ε2": {"0.5 eV": 69, "0.75 eV": 45, "1 eV": 35, "1.25 eV": 29, "1.5 eV": 27, "2 eV": 21, "3 eV": 14, "5 eV": 8.2}, "plasmonic_quality_−ε1/ε2_at_633_nm": 0.05, "colour_CIELAB": {"L*": 79, "a*": -1, "b*": 5, "C*": 5}, "sunlight_absorbed_by_an_opaque_piece_percent": 41, "daylight_through_a_10_nm_film_percent": 22, "width_of_hyperbolic_range_eV": 0.0, "absorption_of_a_small_sphere_in_water_um2_per_um3": {"400 to 700 nm": 15, "700 to 1350 nm": 4.9}, "mean_interband_ε2_from_800_to_2500_nm": 38}, "ground_state": {"method": "r²SCAN", "program": "dft", "energy_above_hull_meV_per_atom": 50, "magnetic_order": "none"}, "notes_on_the_results": {"notes": ["The free electrons' plasma energy is 3.60 eV (4.7 at 29° from a, 3.2 at 20° from c and 2.5 along b). The plasmon is given for light polarised in the direction in which the crystal conducts best. With the transitions between bands, the lowest plasmon lies at 14.05 eV, where that polarisation's ε₁ rises through zero and ε₂, with the free electrons' part, is 1.2.", "For light polarised in the direction in which the crystal conducts best, the ε₂ of the transitions between bands is already over 1 at 0.3 eV, the lowest energy that is looked at, so no onset is given. A clear window, in which it stays under 1 just above the plasmon, is looked for only where the plasmon lies under 5 eV.", "At 633 nm, by axis, ε is −5.2 + 22i at 42° from c, −0.50 + 21i at 33° from a and 2.2 + 23i along b. Depending on the polarisation, the reflectance runs from 54 to 60%, a contrast of 6 points.", "The absorption of a small sphere of it in water has no strong, clear peak between 0.5 and 5 eV, but rises to 65 μm² per μm³ by 5 eV. The sphere's plasmon needs ε₁ near −3.5 and a small ε₂.", "From 2.40 eV to 4.02 eV, ε₁ is negative for one polarisation and positive for another, and that is the widest of several such stretches. But to count as hyperbolic it has to be larger in size than ε₂ in both, and no such range is 0.05 eV wide. Within that stretch it comes nearest at 3.68 eV, where ε is −2.4 + 13i along b and 1.9 + 12i at 35° from a."]}, "run_times": {"this_property": ["r²SCAN single point with independent-particle optics (12 atoms, 400 k-points, 200-point k-mesh for the optics, 175 bands, k·p interpolation between the k-points): 88 s on 16 vCPUs (Intel Xeon)."]}}